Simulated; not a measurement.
{"formula": "SrTe", "space_group": "Fm-3m", "property": "point defect", "of": {"defect": "interstitial Te"}, "method": {"name": "DD-RSH-CAM supercell at one k-point, with the atoms held where r²SCAN+rVV10 left them after a search in PBEsol, and corrected for its size", "program": "VASP 6.6.1, with our DFT code for the band gap and the permittivities, and pydefect 0.10.1 for the correction", "known_error": "This sort of defect wasn't checked systematically, but donors' levels deeper than 0.1 eV were 0.4 eV from measured ones on average, and anion vacancies' 0.2 eV."}, "notes": ["Charges from +2 to −2 were calculated, in a supercell of 54 atoms whose images lie 14.1 Å apart. There, at one mean-value k-point, away from Γ, VASP relaxed 13 defect structures with PBEsol, and then, with r²SCAN+rVV10, the best at each charge that the defect held. A relaxation stops, often at its first step in the second functional, once it is predicted to gain under 4 meV more in the first or 8 meV in the second, and that gain is counted. One that runs out of steps may have up to 50 meV left. The size correction (after Kumagai and Oba) uses a static permittivity of 10.2.", "Each charge's spin was chosen at a k-point that splits degenerate levels, and in PBEsol unless another came close there, so a higher one may be the true one. Only the nearest neighbours are listed, so longer bonds may be left out.", "The remaining notes are on the crystal's structure and ground state.", "The gap in r²SCAN+rVV10 is typically 20 to 30% too narrow, by our tests.", "With spin–orbit coupling a gap in r²SCAN+rVV10 is usually too narrow, so it needn't be nearer the real one than the gap without."], "caution": "Some of these results are doubtful; see the notes after them.", "values": {"host_band_gap_eV": 2.91, "stable_charges": [2, 1, 0], "transition_levels": [{"charges": "+2/+1", "above_valence_band_eV": 0.23, "below_conduction_band_eV": 2.68}, {"charges": "+1/0", "above_valence_band_eV": 0.5, "below_conduction_band_eV": 2.41}]}, "structure": {"cell": {"a": 6.666}, "sites": [["Sr", "4a", 0, 0, 0], ["Te", "4b", 0.5, 0.5, 0.5]], "relaxed_in": "r²SCAN+rVV10", "starting_structure": "a calculated one from the Materials Project"}, "ground_state": {"method": "r²SCAN+rVV10", "program": "our DFT code", "energy_above_hull_meV_per_atom": 0, "magnetic_order": "none"}, "notes_on_the_results": {"notes": ["VASP then ran DD-RSH-CAM on five of the defect's structures and on the perfect cell, with the atoms held. Those are the states that were stable in r²SCAN or might become so, and the hybrid hasn't tested any other charge. The valence-band top is the perfect cell's highest level, moved by r²SCAN's step from its k-point to the true top, and the gap of 2.9 eV is DD-RSH-CAM's by our DFT code. These values leave out spin–orbit coupling, which narrows the ground state's gap by 0.27 eV. DD-RSH-CAM's share of exact exchange falls from 100% at short range to 19% at long range, which is the inverse of the crystal's electronic permittivity, and is half way between at 0.4 Å.", "As the Fermi level rises through the gap, the defect's charge goes from +2 to +1, then 0. (+2/+1) lies 0.23 eV above the valence-band top and 2.68 eV below the conduction-band bottom. (+1/0) lies 0.50 eV above the valence-band top and 2.41 eV below the conduction-band bottom. No negative state was found to be stable in the gap (though the crossing (0/−2) lies only 0.14 eV inside the conduction band).", "Counting from the valence-band top, the study from r²SCAN+rVV10's energies, in HSE06's gap of 2.4 eV, has (+1/0) at 0.32 eV. That puts (+1/0) 2.12 eV below HSE06's conduction-band bottom.", "At a charge of 0, it has 2 Te at 2.90 to 2.95 Å and 2 Sr at 2.97 Å. At a charge of +1, with one unpaired electron and 51% of the atoms' spin on one Te, it has 2 Te at 2.89 to 2.92 Å and 2 Sr at 3.00 Å. At a charge of +2, it has 3 Te at 2.90 Å and 4 Sr at 3.02 to 3.50 Å, and one Sr atom has moved 1.0 Å away from it.", "That near the valence-band top, and at so high a charge, (+2/+1) may not lie in the gap at all, given the error of the correction for the cell's size."]}, "run_times": {"this_property": ["Our DFT code, r²SCAN DFPT permittivity and Born charges with their ground state (2 atoms, 6×6×6 k-mesh, further k-points of its own for the field's response): 11 s on 4 vCPUs (AMD EPYC).", "Our DFT code, RPA@r²SCAN dielectric matrix at one q-point with its ground state (2 atoms, 2×2×2 k-mesh, 665 empty bands, 150 eV screening cutoff): 8 s on 4 vCPUs (AMD EPYC).", "Our DFT code, DD-RSH-CAM single point (2 atoms, 5×5×5 k-mesh): 8 s on 16 vCPUs (AMD EPYC).", "Our DFT code, DD-RSH-CAM's screened stand-in single point with band energies (2 atoms, 5×5×5 k-mesh, bands at 1 k-point): 10 s on 16 vCPUs (AMD EPYC).", "Our DFT code, r²SCAN single point, 2 runs (2 atoms): 5 s (8×8×8 k-mesh) and 6 s (5×5×5 k-mesh) on 4 vCPUs (AMD EPYC).", "Our DFT code, r²SCAN single point with band energies, 4 runs (2 atoms): from 4 s (5×5×5 k-mesh, bands at 6 k-points) to 6 s (5×5×5 k-mesh, bands at 12 k-points) on 4 vCPUs (AMD EPYC), summing to 21 s.", "Our DFT code, HSE06 single point with band energies (2 atoms, 5×5×5 k-mesh, bands at 1 k-point): 5 s on 16 vCPUs (AMD EPYC).", "Our DFT code, r²SCAN DFPT Γ-point phonons, permittivity and Born charges with their ground state (2 atoms, 6×6×6 k-mesh, further k-points of its own for the field's response): 11 s on 4 vCPUs (AMD EPYC).", "pydefect, finite-size charge corrections, 17 runs: 2 to 3 s each on 4 vCPUs (AMD EPYC), summing to 46 s.", "Its runs, timed or not, include those on the perfect crystal, and the semilocal search for the defect's structures."]}}